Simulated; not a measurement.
{"formula": "Pb2NbO2(SeO3)2Cl", "space_group": "P2_1", "property": "the gap and the moments in a hybrid functional", "method": {"name": "a hybrid functional, starting from the crystal as relaxed in r²SCAN", "program": "dft", "settings": {"hybrid": "r2SCANh"}, "run_in": "r²SCANh", "as_run": ["The DFT code calculated the crystal as relaxed in r²SCAN, with no atom moved, in r²SCANh, which has 10% exact exchange at every range, with the rest of exchange and correlation from r²SCAN."], "in_general": "Bands and any moments are made self-consistent in the hybrid from the ground state's magnetic order, with atoms held and without spin–orbit coupling. The less a crystal screens, the more exact exchange it needs. In our tests against 125 nonmagnetic solids' measured gaps, HSE06 was mostly nearer where PBE0 gave under 5 eV, which averaged 0.5 too wide. PBE0 was nearer above. Beyond 6.5 eV both fell short. The DFT code gives the levels and the moments, and our own scripts find the band edges among them.", "caveats": ["Spin–orbit coupling, which is left out, may narrow this gap. In our tests on 186 insulators with lead, pooled over methods from PBE and r²SCAN to hybrids and G₀W₀, it took 0.3 eV off the gap in the median, and up to 1.4."]}, "notes": ["The DFT code calculated the crystal as relaxed in r²SCAN, with no atom moved, in r²SCANh, which has 10% exact exchange at every range, with the rest of exchange and correlation from r²SCAN."], "structure": {"cell": {"a": 8.656, "b": 5.429, "c": 10.803, "beta": 112.31}, "sites": [["Pb", "2a", 0.1837, 0, 0.202], ["Pb", "2a", 0.3122, 0.4523, 0.5213], ["Nb", "2a", 0.342, 0.4465, 0.9302], ["Se", "2a", 0.1142, 0.9479, 0.7932], ["Se", "2a", 0.483, 0.4443, 0.2715], ["Cl", "2a", 0.1421, 0.9306, 0.4523], ["O", "2a", 0.0918, 0.3998, 0.2654], ["O", "2a", 0.1262, 0.2184, 0.8807], ["O", "2a", 0.1759, 0.7344, 0.923], ["O", "2a", 0.3185, 0.3815, 0.1267], ["O", "2a", 0.3289, 0.505, 0.7648], ["O", "2a", 0.421, 0.6967, 0.3339], ["O", "2a", 0.4383, 0.2198, 0.3672], ["O", "2a", 0.4695, 0.1415, 0.9637]], "relaxed_in": "r²SCAN", "starting_structure": "a measured one from the Crystallography Open Database"}, "values": {"band_gap_by_r²SCANh_in_eV": 3.48}, "notes_on_the_results": {"notes": ["Band gap (r²SCANh): 3.48 eV, indirect, from a point near k = (0, 0.38, 0.5) to Γ. The least direct gap is 3.61 eV, at the zone-boundary point k = (0, 0, 0.5). Spin–orbit coupling, which is left out, may narrow this gap. In our tests on 186 insulators with lead, pooled over methods from PBE and r²SCAN to hybrids and G₀W₀, it took 0.3 eV off the gap in the median, and up to 1.4. r²SCAN's own gap is 2.77 eV, and its least direct gap is 2.87 eV. Here k is in the reciprocal axes of the conventional cell."]}, "run_times": {"this_calculation": ["r²SCANh single point with band energies (28 atoms, 30 k-points, bands at 7 k-points): 64 s on 32 vCPUs (AMD EPYC)."]}}